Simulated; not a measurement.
{"formula": "PtSe", "space_group": "P4_2/mmc", "property": "shifts of the vibrations at Γ with pressure", "method": {"name": "harmonic modes at Γ, from force constants by perturbation theory in r²SCAN, in cells with 1% less and more volume, with the shape and atoms relaxed", "program": "The DFT code, with our own scripts for the modes and their slopes", "known_error": "In our tests on 14 insulators without moments, half of 62 measured slopes, all under 10 cm⁻¹ per GPa, were met within 0.4, and nine in ten within 1.1."}, "notes": ["A Grüneisen parameter is −d ln ν/d ln V, and a slope is that times the frequency over the bulk modulus, both at zero pressure and 0 K.", "In our tests, two codes' Grüneisen parameters differed by up to 0.15 for lines above 170 cm⁻¹, and mostly by up to 0.4 for those from 90 to 150, and none under 90 was compared. For a line near 90 cm⁻¹ that pressure softens fast, they were −5.9 and −4.4.", "Polar modes are taken at their transverse frequencies.", "The values leave out spin–orbit coupling.", "The remaining notes are on the crystal's structure and ground state.", "The ground state's two gaps alone don't show whether spin–orbit coupling has inverted the bands."], "caution": "The crystal's structure or ground state is in some doubt; see the notes after the results.", "values": {"highest_mode_slope_cm-1_per_GPa": 3.4, "highest_mode_gruneisen_parameter": 1.29, "least_gruneisen_parameter_of_modes_from_50_cm-1": 0.4, "modes": [{"frequency_cm-1": 93, "symmetry": "Eu", "allowed_in": "infrared", "gruneisen_parameter": 0.4, "slope_cm-1_per_GPa": 0.3, "kinetic_energy_and_motion": "Pt 95%"}, {"frequency_cm-1": 157, "symmetry": "B2u", "allowed_in": "neither Raman nor infrared", "gruneisen_parameter": 1.3, "slope_cm-1_per_GPa": 1.8, "kinetic_energy_and_motion": "Pt 100%"}, {"frequency_cm-1": 192, "symmetry": "Eg", "allowed_in": "Raman", "gruneisen_parameter": 1.36, "slope_cm-1_per_GPa": 2.4, "kinetic_energy_and_motion": "Se 100%"}, {"frequency_cm-1": 271, "symmetry": "A2u", "allowed_in": "infrared", "gruneisen_parameter": 1.52, "slope_cm-1_per_GPa": 3.7, "kinetic_energy_and_motion": "Se 71%, Pt 29%; stretches Pt–Se"}, {"frequency_cm-1": 271, "symmetry": "Eu", "allowed_in": "infrared", "gruneisen_parameter": 1.42, "slope_cm-1_per_GPa": 3.5, "kinetic_energy_and_motion": "Se 67%, Pt 33%; stretches Pt–Se"}, {"frequency_cm-1": 286, "symmetry": "B1g", "allowed_in": "Raman", "gruneisen_parameter": 1.29, "slope_cm-1_per_GPa": 3.4, "kinetic_energy_and_motion": "Se 100%; stretches Pt–Se"}], "bulk_modulus_GPa": 110, "percent_change_of_axes_for_1_percent_of_volume": {"a": 0.48, "c": 0.03}}, "structure": {"cell": {"a": 3.669, "c": 6.432}, "sites": [["Pt", "2c", 0, 0.5, 0], ["Se", "2e", 0, 0, 0.25]], "relaxed_in": "r²SCAN", "starting_structure": "a calculated one, made by putting other elements into a structure from the Materials Project or the Crystallography Open Database and relaxing it with the learned potential PET-OMat"}, "ground_state": {"method": "r²SCAN", "program": "dft", "energy_above_hull_meV_per_atom": 17, "magnetic_order": "none"}, "notes_on_the_results": {"notes": ["A separate calculation of its harmonic spectrum, by frozen waves, found no imaginary mode at its own wavevectors.", "The remaining notes are on the crystal's structure and ground state.", "In r²SCAN, a gap as narrow as this crystal's is often half the real one, or less."]}, "run_times": {"this_property": ["r²SCAN relaxation in a fixed cell, 5 runs (4 atoms, 392 k-points, 1 step): 5 to 6 s each on 4 vCPUs (AMD EPYC), summing to 26 s.", "r²SCAN DFPT Γ-point phonons with their ground state, 3 runs (4 atoms, 392 k-points): 12 to 13 s each on 16 vCPUs (AMD EPYC), summing to 37 s.", "Together these used 12 vCPU-minutes."]}}